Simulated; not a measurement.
{"formula": "LaAu2O4", "space_group": "C2/c", "property": "refractive index and optical absorption", "method": {"name": "r²SCAN by independent particles, moved to HSE06's gap, without excitons, local fields, phonons or spin–orbit coupling", "program": "dft", "known_error": "We have no test on magnets, and in our tests on 54 other crystals with direct gaps over 1.2 eV, it missed the refractive index measured below the gap by 3% on average."}, "notes": ["The onsets share the error of HSE06's gap. We have no test on such magnets, and in our tests on 44 magnetic insulators of 3d metals HSE06 missed the measured gap by 0.7 eV on average.", "Coordinates of k are in the reciprocal axes of the conventional cell.", "The remaining notes are on the crystal's structure and ground state.", "r²SCAN can choose the wrong magnetic order, or give one to a crystal that really has none."], "caution": "Some of these results are doubtful; see the notes after them.", "structure": {"cell": {"a": 8.596, "b": 10.336, "c": 6.106, "beta": 133.32}, "sites": [["La", "4e", 0, 0.3755, 0.25], ["Au", "4a", 0, 0, 0], ["Au", "4c", 0.25, 0.25, 0], ["O", "8f", 0.1666, 0.1796, 0.2147], ["O", "8f", 0.1952, 0.4239, 0.0872]], "relaxed_in": "r²SCAN", "starting_structure": "a guess, made by putting other elements into another crystal's structure, and relaxing or resizing it with learned potentials"}, "values": {"refractive_index_at_long_wavelengths": 2.51, "electronic_permittivity": 6.29, "refractive_index_at_589_nm": 2.62, "refractive_index_at_589_nm_by_polarisation": {"nearly perpendicular to the bc plane": 2.16, "at 4° from c": 2.75, "along b": 2.93}, "birefringence_at_long_wavelengths": 0.164, "birefringence_at_589_nm": 0.769, "abbe_number": null, "onset_of_direct_absorption_at_1_per_μm_eV": 1.92, "onset_above_band_gap_eV": 0.05, "onset_of_direct_absorption_at_10_per_μm_eV": 2.04, "direct_absorption_at_589_nm_per_μm": 12, "efficiency_of_an_ideal_solar_cell_0.5_μm_thick_by_direct_absorption_percent": 22.5}, "ground_state": {"method": "r²SCAN", "program": "dft", "energy_above_hull_meV_per_atom": 56, "magnetic_order": "antiferromagnetic"}, "notes_on_the_results": {"notes": ["Every transition is moved up by 1.16 eV, which makes the least direct gap 1.92 eV, as in HSE06. The band gap in HSE06 is 1.87 eV, and without phonons nothing is absorbed between the two.", "The transition across r²SCAN's least direct gap, at a point near k = (0.33, 0.52, 0), is weak: its Kane energy 2|p|²/m is 0.02 eV, as a mean over polarisations. No transition at that point up to 3.0 eV higher has a mean Kane energy of 1 eV.", "The polarisations' onsets lie close together: their spread, from where one reaches 1 per μm to where all do, is 0.06 eV.", "Up to 9 eV, the mean ε₂, smoothed by 0.1 eV, has peaks of 2.2 at 2.5 eV, 7.5 at 5.0 eV and 7.0 at 7.0 eV.", "Light of 589 nm lies above the direct gap, so the index there is the real part of a complex one, which we haven't tested and which can change fast with the wavelength. The mean index doesn't rise from 656 nm to 486, where it is 2.91 and 2.44, so it has no Abbe number.", "Sunlight (AM1.5G) offers 17.9 mA/cm² above the band gap of 1.87 eV, of which a film 500 nm thick on a mirror, with no reflection at its front, absorbs 15.6 by direct transitions. With only the radiative loss of a perfect absorber with that gap, a film's efficiency would be 22.5%. That is as uncertain as the absorption near the edge.", "The shift exceeds the gap that it corrects, so the strength of the absorption near the edge is uncertain. Where that absorption is strong, the index is uncertain too, even at long wavelengths. In a magnet one shift for all transitions is crude, and those within an ion's own shell, which colour many such crystals, are missing. If p, d or f levels of Au form a band edge, spin–orbit coupling mixes them, which can brighten a weak or forbidden transition, though not one that parity forbids. r²SCAN misplaces the f levels of La, so the transitions from or to them are unreliable.", "The remaining notes are on the crystal's structure and ground state.", "Without a U, the gap in r²SCAN of a compound with moments on an open d shell can be several times too narrow."]}, "run_times": {"this_property": ["HSE06 single point with band energies (14 atoms, 32 k-points, bands at 6 k-points, spin-polarised): 38 s on 16 vCPUs (AMD EPYC).", "r²SCAN single point with independent-particle optics (14 atoms, 192 k-points, 96-point k-mesh for the optics, 140 bands, k·p interpolation between the k-points, spin-polarised): 62 s on 16 vCPUs (AMD EPYC).", "r²SCAN single point with independent-particle optics (14 atoms, 192 k-points, 1 k-point for the optics, 43 empty bands, spin-polarised): 54 s on 16 vCPUs (AMD EPYC).", "Together these used 41 vCPU-minutes."]}}